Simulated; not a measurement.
{"series": "SiH2I2* → SiH2I* + I* on δ-Ni₂Si(100)", "what_changes": "the layer that covers the face", "about": "These values are gathered from the members' own records, and the series may have further members that aren't given here. A pair of members is compared in the methods that have both. The methods disagree on it if two put it in opposite orders, each by more than any stated margin, and it's otherwise too close to tell if one is within that margin. Signs are counted likewise. A percentage is null where the mean size is within the margin. Agreement between methods doesn't show that they're right.", "quantities": [{"quantity": "the top above the free molecule, in eV", "methods_and_checks": ["Plane-wave PAW DFT. rev-vdW-DF2 made the structures and vibrations, from starts that learned potentials proposed, and r²SCAN+rVV10, optB88-vdW and RPBE are single points on those structures. optB88-vdW is close kin to rev-vdW-DF2, so their agreement shows little. RPBE has no dispersion, so it binds large fragments too weakly, to the slab and to each other. A star marks what is adsorbed. Energies are electronic, with no zero-point energy unless they say so. PET-MAD ran with D3 dispersion. A covered cell keeps its whole layer, and no barrier to getting through that is counted. Against 15 barriers of small molecules on Ru, Rh, Ir and NiAl, derived from measurements (three are those of functionals that match molecular beams, one of them RPBE), the mean absolute error was 0.41 eV (46% of the mean size) in rev-vdW-DF2, 0.50 (55%) in r²SCAN+rVV10, 0.35 (39%) in optB88-vdW and 0.16 (18%) in RPBE. On average rev-vdW-DF2 put the 7 from the gas 0.56 eV (77%) too low, the 5 splittings on the surface 0.29 eV (31%) too low and the 3 recombinations 0.28 eV (22%) too high. In rev-vdW-DF2, 29 differences between them of over 0.2 eV (0.87 on average) were 58% off, and 86% had the right sign. So rev-vdW-DF2 missed our pass mark (0.2 eV and 25%, with differences under 50% off and 85% right in sign). RPBE met it. Trends between faces are barely tested. No measured case had a halogen, a precursor or a large ligand, or was on Mo or a silicide. That check is of clean faces. Among spectators only two values were checked, water's binding among O on Ru and CO's barrier to burning among O on Rh (with 0.44 of a layer, against the measured 0.5), and the mean absolute error was 0.18 eV (20% of the mean size) in rev-vdW-DF2, 0.33 (37%) in r²SCAN+rVV10, 0.18 (21%) in optB88-vdW and 0.27 (30%) in RPBE. These are too few for a pass."], "members": [{"member": "none", "rev-vdW-DF2": -2.34, "r²SCAN+rVV10": -2.51, "optB88-vdW": -2.25, "RPBE": -1.08}, {"member": "CH2CHCH2*, 3 in the cell, or 2.9 a nm²", "note": "Its own record lists doubts. ", "rev-vdW-DF2": -0.52, "r²SCAN+rVV10": -0.79, "optB88-vdW": -0.41, "RPBE": 1.23}, {"member": "PF3*, 3 in the cell, or 2.9 a nm²", "note": "Its own record lists doubts. ", "rev-vdW-DF2": -1.94, "r²SCAN+rVV10": -2.05, "optB88-vdW": -1.97, "RPBE": -0.12}, {"member": "CO*, 6 in the cell, or 5.7 a nm²", "note": "Its own record lists doubts. ", "rev-vdW-DF2": -1.14, "r²SCAN+rVV10": -1.38, "optB88-vdW": -1.18, "RPBE": 0.54}, {"member": "Cl*, 6 in the cell, or 5.7 a nm²", "note": "Its own record lists doubts.", "rev-vdW-DF2": -1.16, "r²SCAN+rVV10": -1.43, "optB88-vdW": -1.06, "RPBE": 0.47}, {"member": "I*, 6 in the cell, or 5.7 a nm²", "note": "Its own record lists doubts.", "rev-vdW-DF2": -0.25, "r²SCAN+rVV10": -0.48, "optB88-vdW": -0.02, "RPBE": 1.93}, {"member": "Si*, 14 in the cell, or 13.4 a nm²", "note": "The saddle's mode hardly changes the reacting Si–I distance, so it's mainly another motion, such as a turn, a slide or an approach to the slab. Its own record lists doubts.", "rev-vdW-DF2": -0.4, "r²SCAN+rVV10": -0.4, "optB88-vdW": -0.39, "RPBE": 0.64}, {"member": "Ni*, 24 in the cell, or 22.9 a nm²", "note": "The saddle's mode hardly changes the reacting Si–I distance, so it's mainly another motion, such as a turn, a slide or an approach to the slab. Its own record lists doubts.", "rev-vdW-DF2": -1.55, "r²SCAN+rVV10": -1.53, "optB88-vdW": -1.53, "RPBE": -0.15}], "agreement": {"margin": 0.05, "all methods but RPBE": {"on_each_member's_sign": {"agree": 7, "disagree": 0, "too_close_to_tell": 1}, "on_each_pair's_order": {"agree": 25, "disagree": 1, "too_close_to_tell": 2}}, "all methods": {"on_each_member's_sign": {"agree": 3, "disagree": 5}, "on_each_pair's_order": {"agree": 24, "disagree": 3, "too_close_to_tell": 1}}, "r²SCAN+rVV10 against rev-vdW-DF2": {"on_each_member's_sign": {"agree": 8, "disagree": 0}, "on_each_pair's_order": {"agree": 26, "disagree": 1, "too_close_to_tell": 1}, "mean_difference": -0.159, "mean_absolute_difference_as_percent_of_the_mean_size": 14.1, "mean_absolute_difference_in_changes_between_members_as_percent_of_their_mean_size": 15.1}, "optB88-vdW against rev-vdW-DF2": {"on_each_member's_sign": {"agree": 7, "disagree": 0, "too_close_to_tell": 1}, "on_each_pair's_order": {"agree": 26, "disagree": 0, "too_close_to_tell": 2}, "mean_difference": 0.0612, "mean_absolute_difference_as_percent_of_the_mean_size": 6.8, "mean_absolute_difference_in_changes_between_members_as_percent_of_their_mean_size": 11.5}, "RPBE against rev-vdW-DF2": {"on_each_member's_sign": {"agree": 3, "disagree": 5}, "on_each_pair's_order": {"agree": 25, "disagree": 1, "too_close_to_tell": 2}, "mean_difference": 1.59, "mean_absolute_difference_as_percent_of_the_mean_size": 137.2, "mean_absolute_difference_in_changes_between_members_as_percent_of_their_mean_size": 46.7}}}]}